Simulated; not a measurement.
{"formula": "Hf5Al", "space_group": "Cmmm", "property": "orbital make-up of the electronic states", "method": {"name": "r²SCAN, with Löwdin's projections of the states", "program": "our DFT code", "known_error": "In our tests on 61 crystals, our DFT code and VASP agreed within 0.05 eV on a centre and 1 point on a share nine times in ten, but another choice of orbitals often changes a share by 10 to 60% of itself, and typically moves a centre by 0.1 eV, or by 0.3 for an early metal's d and 0.7 for a metal's p."}, "notes": ["Our DFT code projects the states on free atoms' orbitals, made orthogonal by Löwdin's method, and our own script averages over energy, so counts and shares are approximate.", "A shell's centre is the mean energy of the middle 80% of its filled states, over all its element's atoms, and its marks are the means around their 10% and 90% points. Its count includes its share of the bonds, so a formally empty shell has one too.", "Energies are from the Fermi level, and states are counted down to −17 eV. A shell may have gaps between its marks, so its centre is a mean and needn't be a level. Weight in a distant band can pull a mark far out, and the centre too.", "Densities of states are of both spins, and are converged to about 5%, except beside narrow peaks and in dips. Those at the Fermi level are averaged over about 0.1 eV, so beside a steep edge they take in its tail.", "The rest of the states lies in shells that aren't named, such as most elements' outer s, or in no orbital, as between the atoms. Most metals' empty p shells aren't projected on, so their neighbours' counts and shares take in part of that weight.", "These states are calculated without spin–orbit coupling, which would split Hf 5d."], "structure": {"cell": {"a": 4.38, "b": 13.224, "c": 4.352}, "sites": [["Hf", "2a", 0, 0, 0], ["Hf", "4i", 0, 0.3363, 0], ["Hf", "4j", 0, 0.1642, 0.5], ["Al", "2c", 0.5, 0, 0.5]], "relaxed_in": "r²SCAN", "starting_structure": "a calculated one from the Alexandria database"}, "values": {"filled_shells": {"Hf 5d": {"electrons_per_atom": 3.1, "centre_eV": -1.68, "lower_mark_eV": -3.8, "upper_mark_eV": -0.4}, "Al 3p": {"electrons_per_atom": 2.5, "centre_eV": -2.55, "lower_mark_eV": -5.0, "upper_mark_eV": -0.8}}, "states_at_the_fermi_level_per_eV_per_atom": 0.97, "mean_states_per_eV_per_atom_in_ranges_from_the_fermi_level": {"−1.5 to 0 eV": 0.93, "−0.3 to 0 eV": 0.8, "0 to 0.3 eV": 1.09, "0 to 1.5 eV": 0.98}, "shares_at_the_fermi_level_percent": {"Hf 5d": 86, "Al 3p": 4, "the rest": 10}, "states_at_the_fermi_level_per_eV_per_atom_of_its_element": {"Hf 5d": 1.0, "Al 3p": 0.21}}, "ground_state": {"method": "r²SCAN", "program": "our DFT code", "energy_above_hull_meV_per_atom": 43, "magnetic_order": "none"}, "notes_on_the_results": {"notes": ["Within 1.5 eV of the Fermi level the density of states, per eV and atom and averaged over about 0.1 eV, is highest (1.23) at +0.65 eV. It stays above half of that from −2.12 to +1.38 eV, which reaches beyond those 1.5 eV. Within 1.5 eV of the Fermi level it is lowest (0.45) at the upper end of that range."]}, "run_times": {"this_property": ["Our DFT code, r²SCAN single point with density of states (6 atoms, 648 k-points, 3,840-point k-mesh for the density of states): 31 s on 16 vCPUs (AMD EPYC)."]}}